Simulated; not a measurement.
{"what": "Modifying a surface, as before an etch: added HF, on α-quartz SiO₂(0001) with 9.7 F per nm²", "coverage": "4 HF molecules in the cell, which is 2.8 per nm², or 4/7 for each (1×1) cell of the unreconstructed face", "series": "The coverage changes, through 1, 2, 4, 6 and 8 in the cell.", "method": "Plane-wave PAW DFT in our DFT code, with a smooth cutoff centred on 570 eV, a Γ-centred 2×2 mesh, a dipole correction, and Gaussian smearing of 0.02 eV, extrapolated to zero. Slabs and gases were relaxed in r²SCAN+rVV10. RPBE, rev-vdW-DF2 and HSE06 are single points on the r²SCAN+rVV10 structures and lattice, and of those only rev-vdW-DF2 has dispersion. The cell keeps the untreated lattice, so a modified layer can be strained. Energies have no zero-point, thermal or spin–orbit terms, and none is a barrier. Each slab's energy had a search for lower electronic states, spin-polarised ones included (a lighter one in HSE06). Each gas is the lowest of a few shapes, in each functional's own lowest spin, which needn't be the measured ground state.", "starting_surface": "F₁₄H₁₄O₇₀Si₃₅, over 143.6 Å². The slab was cut from the bulk crystal, with five planes of Si. Its lowest layers are held at the bulk's places, and their cut bonds are capped with OH. Its top was annealed with the learned potential PET-MAD-S 1.6, and r²SCAN+rVV10 then chose among several forms. Its highest filled level lies at its back.", "search": "Basin hopping with short anneals, on the learned potentials PET-MAD-XS and PET-MAD-S (1.6), which have no spin, tried 5,700 structures, with the added atoms on the surface, in its bonds and beneath it. From the lowest, 200 more were tried on another learned potential. The surface's own atoms could move, but none was added or lost. A structure didn't count if a molecule had come off (but for a hydride that hydrogen bonds hold), if two like added atoms had bonded, if one lay among the held atoms, or if it stood over 6 Å above the starting top. DFT calculated 20 of them and relaxed 11, with PET-MAD-S choosing the optimiser's steps. The lowest in this cell needn't be the real surface's form, nor one that it can reach.", "known_errors": "This surface's values haven't been checked against measurements. On elemental metals, r²SCAN+rVV10 overbound 14 measured adatoms by a mean 12% of their bonds (0.41 eV), and RPBE erred by 5%. Against nine measured enthalpies of reactions among main-group gases, the bare electronic energies were off by a mean 2% (0.16 eV) in r²SCAN+rVV10, 8% in RPBE, 5% in rev-vdW-DF2 and 2% in HSE06. Against four of tungsten's fluorides, which also lack spin–orbit coupling, r²SCAN+rVV10 overbound by a mean 7% (0.9 eV). Removal energies haven't been checked against measurements, and aren't etch rates. They can jump by several eV between coverages, with how well the hole heals. Of about 1,600 whose remaining atoms another calculation also reached, a fifth were over 10% lower with the rest in its lowest known form. RPBE's removal energies can be far below the others'. In one test each on Si, TiN and HfO₂, relaxing the slabs in RPBE at its own volume raised them by 1, 5 and 19% (up to 0.65 eV), which closed under a fifth of that difference. A second search, twice as hard and from another seed, ended over 0.05 eV a cell above or below the first in 3 of 78 plain overlayers, and in 33 of 76 rebuilt layers. Those 33 differed by a median 3% of the mean reaction energy (0.04 eV), and four by over 10%. On the same structures and one k-point, VASP differed from our DFT code by a mean 0.7% in both 173 reaction energies (0.01 eV) and 100 removal energies (0.03 eV). Lower structures can still have been missed. A rebuilt layer's shift of levels depends on the structure that its search ended in, which all the methods share. In 76 such layers a second search moved it by a mean 22% (0.24 eV) in r²SCAN+rVV10, and by up to 2 eV, with a change of sign. It moved 78 plain overlayers' shifts by a mean 4%, and seven of those by 0.05 to 0.5 eV.", "lowest_structure_in_r²SCAN+rVV10": "Back bonds broken in the cell: 3. Added atoms that lie beneath a neighbour, other than H on N, O or a halogen: 0. Atoms other than H, N, O, S and halogens that lie over 1.2 Å from the starting places that they best match: 1 Si (up to 1.3 Å). Still whole: 1 of the 4 HF. Formed, and still on the surface: 1 H₂O.", "reaction_energies_eV (negative is downhill)": [{"reaction": "HF(g) → HF(surface, split or whole)", "mean_from_the_starting_surface": {"r²SCAN+rVV10": -0.6, "RPBE": -0.32, "rev-vdW-DF2": -0.5, "HSE06": -0.43}, "methods_on_its_sign": "they agree", "mean_from_2_to_4_in_the_cell": {"r²SCAN+rVV10": -0.64, "RPBE": -0.35, "rev-vdW-DF2": -0.55, "HSE06": -0.48}}], "taking_off_an_atom": {"about": "The energy to take one atom of the surface into the gas, alone or with ligands from within 5 Å. PET-MAD-S ranked up to 12 unlike atoms that have enough within that reach, mostly with only their own and the nearest others, and DFT relaxed what the easiest of those left behind. That had no further search, so each value is an upper bound on its reaction's energy in this cell. A lone atom was taken from a modified site. Bonds and moves are net changes, since a like atom can drop into the hole. Only these products were tried.", "from_this_surface": [{"leaves_as": "SiF₄(g)", "its_unpaired_electrons_in_r²SCAN+rVV10": 0, "energy_eV": {"r²SCAN+rVV10": 2.85, "RPBE": 1.7, "rev-vdW-DF2": 2.48, "HSE06": 2.29}, "methods_on_the_sign": "they agree", "bonds_cut": {"Si–O": 1, "Si–F": 1}, "net_bonds_gained_by_the_rest": {"Si–O": 1}, "its_ligands": "It had 3 of its 4 ligands, and took 1 from other atoms.", "atoms_tried": 7, "largest_move_of_the_rest_Å": 2.05}, {"leaves_as": "H₂O(g)", "its_unpaired_electrons_in_r²SCAN+rVV10": 0, "energy_eV": {"r²SCAN+rVV10": 0.73, "RPBE": 0.35, "rev-vdW-DF2": 0.66, "HSE06": 0.55}, "methods_on_the_sign": "they agree", "its_ligands": "It had 2 of its 2 ligands already.", "atoms_tried": 2, "largest_move_of_the_rest_Å": 1.52}]}, "the_modified_layer": {"about": "All in r²SCAN+rVV10, as means over each group. For the surface's own atoms, two numbers are the values before and after the modification. Bonds are judged by distance. A back bond joins two of the starting surface's atoms, other than H and terminal groups, and counts as broken once it's 25% longer or another atom has gone into it. ICOHP (more negative for a stronger covalent bond, and not a bond energy) and the bond order ICOBI come from our DFT code's own, still provisional projection, and compare only between bonds of the same elements. Bader's charges are left out where their basins are in doubt. Löwdin's depend on the projection, and show only trends.", "added_atoms": [{"atoms": "3 F, bonded to 1 Si", "height_over_those_Å": 0.72, "Bader_charge_e": -0.86, "Löwdin_charge_e": -0.46, "F–Si": {"length_Å": 1.569, "ICOHP_eV": -9.19, "ICOBI": 0.68}}, {"atoms": "1 F, bonded to 1 H", "height_over_those_Å": -0.43, "Bader_charge_e": -0.78, "Löwdin_charge_e": -0.48, "F–H": {"length_Å": 0.987, "ICOHP_eV": -8.41, "ICOBI": 0.57}}, {"atoms": "3 H, bonded to 1 O", "height_over_those_Å": -0.26, "Bader_charge_e": 0.63, "Löwdin_charge_e": 0.43, "H–O": {"length_Å": 0.969, "ICOHP_eV": -9.26, "ICOBI": 0.77}}, {"atoms": "1 H, bonded to 1 F", "height_over_those_Å": 0.43, "Bader_charge_e": 0.73, "Löwdin_charge_e": 0.45, "H–F": {"length_Å": 0.987, "ICOHP_eV": -8.41, "ICOBI": 0.57}}], "lowest_and_highest_added_atom_over_the_starting_top_Å": [-2.59, 1.3], "mean_distance_to_the_nearest_like_added_atom_Å": {"F": 4.31, "H": 1.75}, "the_surface's_atoms": [{"atoms": "1 lifted O, bonded to 1 H of the added atoms", "rise_Å": 2.58, "Bader_charge_e": [-1.68, -1.48], "change_of_Löwdin_charge_e": 0.06, "back_bonds_an_atom": {"before": 2.0, "kept": 1.0, "broken": 1.0}, "kept_back_bonds": {"to": "Si", "length_Å": [1.611, 1.598], "ICOHP_eV": [-9.05, -9.62], "ICOBI": [0.76, 0.844]}}, {"atoms": "1 lifted O, bonded to 2 H of the added atoms", "rise_Å": 4.14, "Bader_charge_e": [-1.68, -1.17], "change_of_Löwdin_charge_e": 0.18, "back_bonds_an_atom": {"before": 2.0, "kept": 0.0, "broken": 2.0}}, {"atoms": "3 Si, bonded to 1 F of the added atoms", "rise_Å": 0.26, "Bader_charge_e": [3.37, 3.38], "change_of_Löwdin_charge_e": 0.06, "back_bonds_an_atom": {"before": 3.3, "kept": 2.3, "broken": 1.0}, "kept_back_bonds": {"to": "O", "length_Å": [1.612, 1.605], "ICOHP_eV": [-9.14, -9.23], "ICOBI": [0.758, 0.769]}}], "broken_back_bonds_in_the_cell": 3, "held_by_hydrogen_bonds_alone": {"H₂O": 1, "HF": 1}}, "levels_eV": {"about": "The edges are the highest filled and lowest empty levels on the mesh, from the vacuum over the top face. The whole slab's are often states of its untreated back, so the upper half's take only levels with a third or more of their weight above about the starting slab's middle, and can jump by 1 eV or more as a level crosses that share. They are a thin slab's, which may be surface states, and aren't the bulk's ionisation energy or electron affinity.", "edges": {"r²SCAN+rVV10": {"before": {"whole_slab": [-9.33, -2.79], "upper_half": [-9.57, -2.05]}, "after": {"whole_slab": [-9.2, -2.79], "upper_half": [-9.2, -2.08]}}, "HSE06": {"before": {"whole_slab": [-10.29, -2.57], "upper_half": [-10.51, -1.88]}, "after": {"whole_slab": [-10.23, -2.58], "upper_half": [-10.23, -1.91]}}}, "rise_of_the_vacuum_level_over_the_held_atoms'_potential": {"r²SCAN+rVV10": 0.01, "RPBE": 0.01, "rev-vdW-DF2": 0.01, "HSE06": 0.01}}, "other_structures": {"others_that_r²SCAN+rVV10_relaxed_to_within_0.01_to_0.2_eV_a_cell": 5, "some_with_other_sites_or_bonds (which needn't be the next lowest)": [{"r²SCAN+rVV10_energy_above_this_one_eV_a_cell": 0.79, "added_atoms": "4 F bonded to 1 H; 4 H bonded to 1 F. Broken bonds of the surface's own: 0."}]}, "structure": {"about": "Relaxed in r²SCAN+rVV10, in Cartesian Å, and without its 63 deepest atoms.", "cell": [[12.878, 0.0, 0.0], [-6.439, 11.153, 0.0], [0.0, 0.0, 29.0]], "added": ["H 2.43 11.10 12.83", "H 0.92 10.81 12.80", "H 7.99 1.61 12.76", "F 8.14 2.48 12.33", "F 6.99 7.78 12.26", "H 9.72 1.81 11.73", "F 4.12 6.91 8.96", "F 9.60 0.57 8.94"], "others": ["O 8.02 0.20 13.23", "F -0.12 1.59 12.15", "O 10.25 1.00 11.68", "F 0.12 9.27 11.54", "F 9.28 6.06 11.53", "F -4.45 10.85 11.52", "F 1.00 4.49 11.51", "F 4.59 7.82 11.47", "F 5.45 2.93 11.46", "Si 11.76 0.92 11.15", "Si 6.04 7.35 11.10", "F 5.64 10.53 11.07", "F 6.04 5.78 10.99", "F 10.48 4.01 10.68", "F 6.66 0.84 10.65", "F 1.33 7.26 10.63", "F 2.25 2.47 10.62", "F -3.31 8.80 10.60", "Si -2.97 5.42 10.26", "Si 6.16 2.28 10.24", "Si 1.64 3.87 10.23", "Si 0.73 8.65 10.23", "Si -3.86 10.22 10.22", "O 6.56 7.94 9.72", "O 1.90 9.60 9.70", "O -0.84 1.54 9.70", "O -1.77 6.32 9.69", "O 2.83 4.80 9.69", "O 7.39 3.14 9.68", "O -2.66 11.11 9.66", "O -0.41 8.46 9.11", "O 8.78 5.26 9.11", "O 0.52 3.69 9.09", "O -5.00 10.09 9.08", "O 5.09 2.12 9.04", "Si -0.48 2.55 8.51", "Si 6.89 8.94 8.51", "Si -1.40 7.34 8.50", "Si 7.79 4.15 8.49", "Si 4.11 0.99 8.46", "Si 3.18 5.75 8.45", "Si 2.25 10.55 8.44", "O 5.56 9.62 7.90", "O -1.79 3.26 7.89", "O -2.71 8.05 7.88", "O 2.78 1.67 7.87", "O 6.50 4.86 7.87", "O 1.86 6.45 7.85", "O 7.35 0.06 7.85", "O 7.61 8.12 7.32", "O 8.54 3.33 7.31", "O 0.23 1.74 7.30", "O 3.01 9.71 7.30", "O -0.68 6.53 7.30", "O 3.94 4.93 7.29", "O 4.81 0.17 7.25", "Si 10.01 3.07 6.70", "Si 4.49 9.44 6.70", "Si -3.80 7.85 6.70", "Si 5.41 4.67 6.69", "Si 1.70 1.48 6.69", "Si 0.78 6.25 6.67", "Si -0.16 11.03 6.66", "O 5.46 3.17 6.09", "O 9.13 6.36 6.09", "O 4.53 7.95 6.09", "O 10.05 1.58 6.08", "O -4.68 11.14 6.08", "O -0.09 9.53 6.08", "O 0.83 4.76 6.08"]}, "run_times": ["r²SCAN+rVV10 relaxation of the starting surface in our DFT code, with other functionals' single points (133 atoms): 378 s on 16 vCPUs (AMD EPYC).", "r²SCAN+rVV10 relaxations of a gas in our DFT code, with other functionals' single points, 3 runs (2 to 5 atoms): 69 to 1,851 s each on 8 vCPUs (AMD EPYC).", "relaxations with the treatment undone, on the learned potential PET-MAD-S (1.6): 25 s on 16 vCPUs (AMD EPYC 9755).", "HSE06 single points in our DFT code, from r²SCAN+rVV10's states (133 atoms): 1,009 s on 32 vCPUs (AMD EPYC 9755).", "basin hopping on the learned potentials PET-MAD-XS and PET-MAD-S (1.6), 2 runs (141 atoms): 2,697 to 3,086 s each on 16 vCPUs (AMD EPYC).", "random changes to structures, with no calculation: 8 s on 4 vCPUs (Intel Xeon).", "relaxations with a learned potential, and not DFT (141 atoms): 37 s on one shared H100.", "r²SCAN+rVV10 relaxations of a coverage's candidates in our DFT code, with other functionals' single points (141 atoms): 3,307 s on 16 vCPUs (AMD EPYC).", "r²SCAN+rVV10 relaxations of the surfaces that products leave behind, in our DFT code, with other functionals' single points (136 atoms): 1,325 s on 16 vCPUs (Intel Xeon).", "HSE06 single points in our DFT code, from r²SCAN+rVV10's states (141 atoms): 89 s on one H100."]}